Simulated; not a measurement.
{"formula": "Ge2TeSe", "space_group": "R-3m", "property": "spin–orbit splittings at the band edges", "method": {"name": "r²SCAN with spin–orbit coupling", "program": "dft", "known_error": "In our tests on 11 semiconductors with no atom heavier than tellurium, r²SCAN's split-off energies were typically 5% under the measured ones (in Carrier and Wei, arXiv:cond-mat/0403409), while its gaps are usually too narrow, and its spin splittings have had only one test against measurement (Sakano et al., arXiv:1205.3005)."}, "notes": ["The bands, and so the gap, were made self-consistent with spin–orbit coupling, with no atom moved.", "The crystal has an inversion, which with time reversal keeps every level twofold, so no band's spins are split.", "Coordinates of k are in the reciprocal axes of the conventional cell.", "The remaining notes are on the crystal's structure and ground state.", "The ground state's two gaps alone don't show whether spin–orbit coupling has inverted the bands.", "With spin–orbit coupling a gap in r²SCAN is usually too narrow, unless the bands are inverted, so it needn't be nearer the real one than the gap without."], "caution": "Some of these results are doubtful; see the notes after them.", "values": {"r²SCAN_gap_without_the_coupling_eV": 0.28, "r²SCAN_gap_with_the_coupling_eV": 0.16, "valence_top_at": "zone-boundary point k = (0, 0.5, 1)", "conduction_bottom_at": "Γ", "valence_spin_splitting_meV": 0, "valence_spin_splitting_coefficient_α_eV_Å": 0, "conduction_split_off_energy_eV": 0.2, "conduction_spin_splitting_meV": 0, "conduction_spin_splitting_coefficient_α_eV_Å": 0}, "structure": {"cell": {"a": 4.108, "c": 20.021}, "sites": [["Ge", "6c", 0, 0, 0.2447], ["Te", "3a", 0, 0, 0], ["Se", "3b", 0, 0, 0.5]], "relaxed_in": "r²SCAN", "starting_structure": "a calculated one from the Materials Project"}, "ground_state": {"method": "r²SCAN", "program": "dft", "energy_above_hull_meV_per_atom": 97, "magnetic_order": "none"}, "notes_on_the_results": {"notes": ["In so narrow a gap the coupling may have inverted the bands, which this calculation doesn't check.", "Without the coupling, the conduction edge at Γ has three levels within 158 meV. With it, the second pair of levels there lies 169 meV higher than the first, and the third 285 meV higher. That fits one threefold level which the crystal field has split, with a split-off energy of 197 meV, though the levels' orbitals weren't examined.", "Without the coupling, the valence edge isn't a threefold level that lies clear of the other bands, so it gets no split-off energy.", "The remaining notes are on the crystal's structure and ground state.", "In r²SCAN, a gap as narrow as this crystal's is often half the real one, or less."]}, "run_times": {"this_property": ["r²SCAN+SOC single point with band energies (4 atoms, 196 k-points, with a search for the band edges): 24 s on 16 vCPUs (AMD EPYC)."]}}